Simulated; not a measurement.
{"formula": "VRu", "space_group": "Pm-3m", "property": "optical response and colour of a metal", "method": {"name": "r²SCAN", "program": "dft", "known_error": "In our tests on 21 metals, its reflectance near 633 nm missed the measured one by 4 percentage points in the median, but by 19 to 28 in copper, TiN and AuAl₂, and in an earlier test by 38 in VN."}, "notes": ["The spectrum is that of independent particles, without local fields or spin–orbit coupling. The free electrons' damping isn't calculated, but taken as 0.1 eV. The transitions between bands are smeared by 0.1 eV, and their lifetimes, which would smooth peaks and dips, are left out.", "A reflectance is a flat surface's at normal incidence, and the colour is that of its mirror reflection in daylight. They and ε are means over polarisations. The film is free-standing and has that mean ε, and the sunlight is AM1.5G. The sphere is far smaller than the wavelength, and a value for a range is a mean over photon energy. The dip is the lowest clear local minimum from 390 to 750 nm, and its place is only rough.", "These are the figures of the magnetic order that is given, and can change much with that order. The plasma energy and colour can be far off if the moments are false.", "The lowest plasmon is taken as the first energy at which ε₁ rises through zero with an ε₂ under 2, or under 5 if that zero is sharp. The strongest peak of energy loss can lie far higher. Over 8 eV ε₁ often grazes zero, so the plasmon can be many eV wide, and another zero could have counted. Its energy hasn't been tested against measurement.", "The remaining notes are on the crystal's structure and ground state.", "A real form can lie above another if it is made at high pressure or temperature. DFT can also misrank two forms, as r²SCAN puts rutile above anatase, and hcp Co above bcc.", "r²SCAN can give a metal moments that are too large, or that the real one lacks, and can choose the wrong order."], "values": {"unscreened_plasma_energy_of_free_electrons_eV": 6.75, "lowest_plasmon_eV": 10.88, "interband_onset_eV": null, "reflectance_percent": {"450 nm": 64, "550 nm": 57, "633 nm": 59, "650 nm": 58}, "permittivity_at_633_nm": {"ε1": 7.9, "ε2": 33}, "dip_in_reflectance": {"wavelength_nm": 520, "reflectance_percent": 56}, "interband_ε2": {"0.5 eV": 37, "0.75 eV": 25, "1 eV": 24, "1.25 eV": 29, "1.5 eV": 30, "2 eV": 33, "3 eV": 35, "5 eV": 12}, "colour_CIELAB": {"L*": 80, "a*": 4, "b*": -5, "C*": 6}, "sunlight_absorbed_by_an_opaque_piece_percent": 37, "daylight_through_a_10_nm_film_percent": 13, "absorption_of_a_small_sphere_in_water_um2_per_um3": {"400 to 700 nm": 7.0, "700 to 1350 nm": 4.3}, "mean_interband_ε2_from_800_to_2500_nm": 27}, "structure": {"cell": {"a": 2.996}, "sites": [["V", "1a", 0, 0, 0], ["Ru", "1b", 0.5, 0.5, 0.5]], "relaxed_in": "r²SCAN", "starting_structure": "a measured one from the Crystallography Open Database"}, "ground_state": {"method": "r²SCAN", "program": "dft", "energy_above_hull_meV_per_atom": 17, "magnetic_order": "ferromagnetic"}, "notes_on_the_results": {"notes": ["The mean ε₁ first rises through zero at 1.23 eV, but with an ε₂ of 31 that is too damped to count as a plasmon. The lowest zero that is sharp, or has little loss, is the plasmon at 10.88 eV.", "Up to 8 eV, the mean ε₂ of the transitions between bands has a local peak of 42 at 2.8 eV. It is already over 1 at 0.3 eV, the lowest energy that is looked at, so no onset is given. A clear window, in which it stays under 1 just above the plasmon, is looked for only where the plasmon lies under 5 eV.", "The absorption of a small sphere of it in water has no strong, clear peak between 0.5 and 5 eV, but rises to 37 μm² per μm³ by 5 eV. The sphere's plasmon needs ε₁ near −3.5 and a small ε₂.", "The remaining notes are on the crystal's structure and ground state.", "The crystal's relaxation began in space group P4/mmm with 2 atoms in the primitive cell, and ended within 0.03 Å of the higher symmetry of space group Pm-3m.", "Another structure of this formula, one from OQMD in space group Pmma, lies 6 meV per atom below the crystal."]}, "run_times": {"this_property": ["r²SCAN single point with independent-particle optics (2 atoms, 7,680 k-points, 20 empty bands, spin-polarised): 3.5 min on 4 vCPUs (AMD EPYC)."]}}